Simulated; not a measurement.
{"formula": "KSb", "space_group": "P2_1/c", "property": "an insulator's quasiparticle gap, as photoemission measures it", "method": {"name": "G₀W₀, starting from the crystal as relaxed in r²SCAN+rVV10", "program": "dft", "settings": {"start": "PBE"}, "as_run": ["G₀W₀ from PBE, by the DFT code, on the structure that r²SCAN+rVV10 relaxed in the DFT code, with the screening's full dependence on frequency and without spin–orbit coupling or phonons."], "by_quantity": ["band gap, least direct gap: G₀W₀ from PBE"], "in_general": "One step of many-body perturbation theory corrects a starting functional's band edges for screened exchange and correlation. Excitons, phonons and spin–orbit coupling, which usually lower absorption edges, are left out. Started from r²SCAN it averaged 0.1 eV above 24 simple solids' measured gaps, and started from HSE06 0.3, scattering by 0.2. From r²SCAN, shallow filled d levels left gaps too narrow, by 1.4 eV in CuCl and 0.5 in ZnO, probably partly because our basis is incomplete. The DFT code calculates the quasiparticle levels. Our own scripts extrapolate them in plane waves and k-points, interpolate the corrections onto the crystal's denser bands, and for heavy atoms may estimate spin–orbit coupling from its effect in r²SCAN.", "caveats": ["One step of GW depends on its start. From PBE it usually leaves gaps too narrow, most with shallow filled d levels, or where it more than doubles PBE's gap."]}, "notes": ["G₀W₀ from PBE, by the DFT code, on the structure that r²SCAN+rVV10 relaxed in the DFT code, with the screening's full dependence on frequency and without spin–orbit coupling or phonons."], "caution": "Some of these results are doubtful; see the notes after them.", "structure": {"cell": {"a": 7.149, "b": 6.932, "c": 13.352, "beta": 115.02}, "sites": [["K", "4e", 0.2205, 0.0992, 0.3313], ["K", "4e", 0.2403, 0.6675, 0.5325], ["Sb", "4e", 0.3175, 0.1677, 0.6217], ["Sb", "4e", 0.3207, 0.5995, 0.2869]], "relaxed_in": "r²SCAN+rVV10", "starting_structure": "a measured one from the Crystallography Open Database"}, "values": {"band_gap_by_G₀W₀_from_PBE_in_eV": 1.36, "least_direct_gap_by_G₀W₀_from_PBE_in_eV": 1.39, "excess_of_the_least_direct_gap_over_the_band_gap_by_G₀W₀_from_PBE_in_eV": 0.02}, "notes_on_the_results": {"notes": ["Band gap by G₀W₀: 1.36 eV, indirect, from a point near k = (0.12, 0, 0.25) to a point near k = (0.25, 0, −0.06). At their nearest, the two edges' k-points lie 0.15 Å⁻¹ apart. The least direct gap is 1.39 eV, at a point near k = (0.21, 0, 0.03). Here k is in the reciprocal axes of the conventional cell.", "In PBE, G₀W₀'s two edge states lie 0.74 eV apart. With bare exact exchange in place of PBE's exchange and correlation they would lie 5.3 eV apart, so screening takes back 3.9 eV. The quasiparticles' weights Z are 0.71 at the top and 0.73 at the bottom.", "Convergence: 8 k-points, with the screening and the empty bands cut off at 100 eV, give an unconverged 1.32 eV. Extrapolating the mesh, from 4 and 8 points, changes that by +0.06 eV. Extrapolating the basis, by runs with harder PAW files and cutoffs of up to 260 eV on a coarser mesh, and by a remainder that is fitted to higher cutoffs in small cells, changes it by −0.01 eV. An edge lies between the mesh's points, where the correction is interpolated. The numerical error is about ±0.07 eV, mostly from the k-mesh.", "Spin–orbit coupling narrows r²SCAN's gap by 0.03 eV."], "on_the_method": {"caveats": ["An edge lies between the mesh's points, where the correction is interpolated. The numerical error is about ±0.07 eV, mostly from the k-mesh."], "uncertainty_of_the_calculation": {"band gap": "0.07 eV"}}}, "run_times": {"this_calculation": ["G₀W₀@PBE quasiparticle energies with their ground state, 4 runs (16 atoms): from 2.5 min (2 k-points, 1,585 bands, 105 eV screening cutoff) to 17 min (2 k-points, 3,005 bands, 165 eV screening cutoff) on 16 vCPUs, summing to 34 min.", "G₀W₀@PBE quasiparticle energies with their ground state (16 atoms, 2 k-points, 1,457 bands, 100 eV screening cutoff): 16 min on 4 vCPUs (Intel Xeon).", "G₀W₀@PBE quasiparticle energies with their ground state (16 atoms, 2 k-points, 5,828 bands, 260 eV screening cutoff): 47 min on 60 vCPUs (AMD EPYC).", "r²SCAN+rVV10 single point with band energies (16 atoms, 48 k-points, bands at 1 k-point): 7 s on 16 vCPUs (AMD EPYC).", "r²SCAN single point (16 atoms, 18 k-points): 23 s on 4 vCPUs (Intel Xeon).", "r²SCAN single point (16 atoms, 72 k-points): 11 s on 16 vCPUs (AMD EPYC).", "r²SCAN single point with band energies, 4 runs (16 atoms, 48 k-points): from 7 s (bands at 33 k-points) to 18 s (bands at 91 k-points) on 16 vCPUs (AMD EPYC), summing to 42 s.", "r²SCAN+SOC single point with band energies (16 atoms, 36 k-points, with a search for the band edges over many further k-points): 25 s on 16 vCPUs (AMD EPYC).", "Together these used 57 vCPU-hours."]}}